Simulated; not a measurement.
{"formula": "Ti2Au6In", "space_group": "C2/m", "property": "plasma frequency and Fermi velocity", "method": {"name": "r²SCAN", "program": "The DFT code and BoltzTraP2 26.3.1", "known_error": "In our tests on 28 metals, its plasma frequencies missed the measured ones by 13% in the median and were mostly too high, most of all in the magnets Fe and FeSn, at 1.7 and 2.6 times the measured."}, "notes": ["BoltzTraP2 interpolated the bands from 1086 irreducible k-points. The sums over the Fermi surface are at 300 K, without spin–orbit coupling. The plasma frequency is Drude's, unscreened. All electrons are taken to have one mean free path λ, which isn't calculated. Correlations that make electrons heavier are left out."], "values": {"plasma_frequency_eV": 2.84, "rms_fermi_velocity_1e5_m_per_s": 3.87, "resistivity_times_mean_free_path_1e-16_ohm_m2": 24.7, "lowest_plasma_frequency_eV": 2.45, "highest_plasma_frequency_eV": 3.21, "resistivity_times_mean_free_path_along_best_axis_1e-16_ohm_m2": 19.3, "resistivity_times_mean_free_path_along_worst_axis_1e-16_ohm_m2": 32.8}, "structure": {"cell": {"a": 4.903, "b": 15.008, "c": 4.931, "beta": 119.58}, "sites": [["Ti", "4g", 0, 0.1644, 0], ["Au", "4i", 0.3286, 0, 0.1677], ["Au", "8j", 0.1617, 0.3303, 0.3272], ["In", "2c", 0, 0, 0.5]], "relaxed_in": "r²SCAN", "starting_structure": "a calculated one from the Alexandria database"}, "ground_state": {"method": "r²SCAN", "program": "dft", "energy_above_hull_meV_per_atom": 55, "magnetic_order": "none"}, "notes_on_the_results": {"notes": ["The plasma frequency is 3.21 eV at 18° from a, 2.80 along b and 2.45 at 18° from the normal to the ab plane, with a root mean square of 2.84. On their own k-mesh, these sums have 0.36 states per eV and atom at the Fermi level.", "The resistivity times λ is 19.3 × 10⁻¹⁶ Ω m² at 15° from a, 25.6 along b and 32.8 at 15° from the normal to the ab plane, with a harmonic mean of 24.7."]}, "run_times": {"this_property": ["r²SCAN single point with band energies, 5 runs (9 atoms, 320 k-points): from 12 s (bands at 154 k-points) to 21 s (bands at 1,086 k-points) on 16 vCPUs (AMD EPYC), summing to 84 s.", "BoltzTraP2, band interpolation and Boltzmann transport, 3 runs (9 atoms, 5 bands): from 3 s (154 irreducible k-points) to 8 s (1,086 irreducible k-points) on 4 vCPUs (AMD EPYC), summing to 15 s.", "Together these used 23 vCPU-minutes."]}}